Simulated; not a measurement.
{"formula": "ZnSO4·7H2O", "space_group": "P2_12_12_1", "property": "the elastic constants, and the bulk, shear and Young's moduli", "method": {"name": "small strains, starting from the crystal as relaxed in PBE+D3", "program": "our DFT code", "run_in": "PBE+D3", "as_run": ["Our DFT code strained the relaxed crystal, in PBE+D3."], "in_general": "The cell is strained slightly along each independent direction, its atoms are relaxed, and the elastic constants are read from the stresses, in the ground state's own method and magnetic order. The moduli are Hill's means for a dense polycrystal at 0 K. They say how a perfect crystal gives at first, and nothing of when it yields or breaks. Our DFT code, VASP or ABINIT gives the forces and stresses, and our own scripts fit the constants to them. Outside our DFT code they also relax the atoms, and they correct VASP's stress for its cutoff.", "caveats": ["The moduli of chains, molecules or separate atoms can depend strongly on how dispersion forces are treated. In our tests on seven such crystals, rVV10 multiplied r²SCAN's bulk modulus by 1.0 to 2.1, most in a noble gas and least in those with hydrogen bonds."]}, "notes": ["Our DFT code strained the relaxed crystal, in PBE+D3.", "The moduli of chains, molecules or separate atoms can depend strongly on how dispersion forces are treated. In our tests on seven such crystals, rVV10 multiplied r²SCAN's bulk modulus by 1.0 to 2.1, most in a noble gas and least in those with hydrogen bonds."], "structure": {"cell": {"a": 6.69, "b": 11.852, "c": 12.027}, "sites": [["Zn", "4a", 0.0387, 0.083, 0.3947], ["H", "4a", -0.0179, 0.5143, 0.3676], ["H", "4a", 0.0174, 0.897, 0.5269], ["H", "4a", 0.0275, 0.6379, 0.887], ["H", "4a", 0.0476, 0.5648, 0.4833], ["H", "4a", 0.1004, 0.2682, 0.2754], ["H", "4a", 0.1351, 0.7664, 0.1995], ["H", "4a", 0.0924, 0.9046, -0.0047], ["H", "4a", 0.2297, 0.5836, 0.9386], ["H", "4a", 0.1658, 0.7784, 0.9632], ["H", "4a", 0.1987, 0.88, 0.4448], ["H", "4a", 0.1857, 0.4208, 0.7264], ["H", "4a", 0.1979, 0.9197, 0.721], ["H", "4a", 0.2419, 0.5445, 0.6821], ["H", "4a", 0.2565, 0.9528, 0.2449], ["S", "4a", 0.001, 0.2211, 0.8246], ["O", "4a", -0.0026, 0.2445, 0.3299], ["O", "4a", 0.0154, 0.3477, 0.826], ["O", "4a", 0.0611, 0.4975, 0.4355], ["O", "4a", 0.0712, 0.1743, 0.9323], ["O", "4a", 0.0674, 0.9185, 0.4529], ["O", "4a", 0.1114, 0.6327, 0.9545], ["O", "4a", 0.1308, 0.1765, 0.731], ["O", "4a", 0.2093, 0.6858, 0.6961], ["O", "4a", 0.191, 0.0282, 0.2407], ["O", "4a", 0.1891, 0.8597, 0.9507], ["O", "4a", 0.2414, 0.5376, 0.1683]], "relaxed_in": "PBE+D3", "starting_structure": "a measured one from the Crystallography Open Database"}, "values": {"bulk_modulus_in_GPa": 29, "shear_modulus_in_GPa": 12, "Young's_modulus_in_GPa": 32}, "notes_on_the_results": {"notes": ["Elastic constants in GPa (atoms relaxed under strains of about 1%, x along a and y in the plane of a and b): C₁₁ = 41.8, C₁₂ = 22.7, C₁₃ = 22.3, C₂₂ = 46.5, C₂₃ = 21.1, C₃₃ = 37.7, C₄₄ = 12.6, C₅₅ = 11.6, C₆₆ = 19.2.", "A polycrystal, by Hill's mean: bulk modulus 28.6 GPa, shear modulus 12.3 GPa, Young's modulus 32.2 GPa, Poisson's ratio 0.31."]}, "run_times": {"this_calculation": ["Our DFT code, PBE+D3 relaxation in a fixed cell for the elastic constants, 7 runs (108 atoms, 24 k-points): from 29 s (1 step) to 2.0 min (6 steps) on 16 vCPUs, summing to 8.0 min."]}}